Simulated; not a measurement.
{"fragment": "BHOC(CH3)(CHC(CH3)(O))", "formula": "BC5H8O2", "face": "Rh(211)", "about": "Part of a network of reactions for the thermal atomic layer deposition of Rh on itself. The slab was cut from the crystal at rev-vdW-DF2's lattice (a = 3.811 Å), and is 8.4 Å thick, with its lowest 50% of atoms held. It has (111) terraces three atoms wide, between (100) steps. In rev-vdW-DF2's tests of this slab with Cl, CO and an adatom, a finer k-mesh than the energies' moved an energy of adsorption by up to 0.02 eV (1.3%), a wider cell (where the site was the same) by 0.006 eV (0.4%), and more held layers by 0.03 eV (1.7%), where the percentages are of those energies' mean size. The clean slab has no moment in rev-vdW-DF2, but r²SCAN+rVV10 has a magnetic state that is 2 meV an atom lower, which isn't used.", "method": "Plane-wave PAW DFT. rev-vdW-DF2 made the structures and vibrations, from starts that learned potentials proposed, and r²SCAN+rVV10, optB88-vdW and RPBE are single points on those structures. optB88-vdW is close kin to rev-vdW-DF2, so their agreement shows little, and RPBE has no dispersion, so it binds large fragments too weakly. A star marks what is adsorbed. Each fragment is alone in its cell on a clean face, where a film that grows is crowded and rough. Energies are electronic, with no zero-point energy unless they say so. The slab is Rh72, with its lowest 36 atoms held, in a cell of 1.07 nm² by 25 Å, with a dipole correction. Its k-mesh is 2×2 shifted for structures and 3×3 for energies, which are extrapolated from a Gaussian smearing of 0.2 eV. Each energy had a search for lower electronic states. rev-vdW-DF2's also tested for a magnet, and the other methods have spin only where it found one. Free molecules and solids were relaxed in rev-vdW-DF2 too, in cells and meshes of their own, and each method has one cutoff for them and the slab. Atoms count as bonded within 1.22 times the sum of their covalent radii plus 0.1 Å, and hollows of different stacking aren't told apart. Wavenumbers are with the slab held still, so by the reduced mass the stretch of a bond to one of its atoms is too low, by up to about half where that atom is much the lighter.", "search": "The learned potential PET-MAD relaxed 112 starts, which were made by docking it at random sites. It then tried 96 changes to the lowest. Another learned potential relaxed 144 more starts. DFT relaxed 5 of the proposed structures.", "known_errors": ["Against 9 binding energies of H, O and small molecules on Ru, Rh and Ir, derived from measurements, the mean absolute error was 0.33 eV (29% of the mean size) in rev-vdW-DF2, 0.49 (43%) in r²SCAN+rVV10, 0.33 (29%) in optB88-vdW and 0.29 (25%) in RPBE. In rev-vdW-DF2, all of them were too strong. RPBE's error is mostly that of NH₃ and two alkanes, which it binds too weakly or not at all. In rev-vdW-DF2, 7 differences between them of over 0.2 eV (0.61 on average) were 25% off, and 100% had the right sign. So rev-vdW-DF2 missed our pass mark (0.2 eV and 25%, with differences under 50% off and 85% right in sign). Trends between faces are barely tested. No measured case had a halogen, a precursor or a large ligand, or was on Mo or a compound.", "A random 75 early fragments were searched again, about three times as hard and from another seed. In rev-vdW-DF2 that found a state over 0.1 eV lower (3% of a mean formation energy) in 6 of them, by at most 0.8 eV. The larger ones among them had had about 50 to 65 starts on PET-MAD, where later ones have 112."], "first_starts_that_became_something_else_on_PET-MAD": {"BOC(CH3)(CHC(CH3)(O))* + H*": 50, "cyclo[BC(CH3)(CHC(CH3)(O))O]* + H*": 7, "cyclo[BHOC(CH3)CHC(CH3)O]*": 4, "cyclo[BHC(CH3)(O)CHC(CH3)O]*": 2, "others": 1}, "formation_energy_eV": {"reaction": "BH3(g) + 2 H2O(g) + 5 CH4(g) → BHOC(CH3)(CHC(CH3)(O))* + 9.5 H2(g)", "rev-vdW-DF2": 1.29, "r²SCAN+rVV10": 1.48, "optB88-vdW": 1.38, "RPBE": 4.22, "range": "2.93 eV, 140% of their mean size (0.19 eV without RPBE)", "signs": "agree"}, "in_rev-vdW-DF2": {"bonded": "B to 3 Rh; H to 2 Rh; C to 1 Rh (×3); O to 1 Rh", "bonds_to_the_slab_Å": {"B1–Rh(s)": [2.07, 2.21, 2.5], "H2–Rh(s)": [1.83, 1.87], "C4–Rh(s)": [2.14], "C9–Rh(s)": [2.18], "C11–Rh(s)": [2.26], "O16–Rh(s)": [2.0]}, "own_bonds_Å": {"B1–O3": 1.39, "O3–C4": 1.48, "C4–C5": 1.51, "C4–C9": 1.5, "C9–C11": 1.44, "C11–C12": 1.51, "C11–O16": 1.33}, "bader_charge_e": -0.39, "bader_charges_e": {"B1": 1.06, "O3": -1.27, "C4": 0.32, "C5": 0.03, "C9": -0.1, "C11": 0.6, "C12": 0.03, "O16": -1.01}, "work_function_eV": {"clean": 5.15, "with_it": 4.75}, "d_band_centre_of_the_bonded_atoms_when_clean_eV": -1.71, "largest_move_of_a_slab_atom_Å": 0.17, "wavenumbers_cm-1": "60 93 100 130 167 179 207 233 252 276 296 329 347 390 416 478 487 521 583 593 705 795 819 858 904 968 987 992 1028 1082 1146 1164 1188 1272 1335 1348 1362 1409 1411 1413 1430 2898 2930 2957 2996 3017 3028 3035", "poses_and_their_eV_above_it_on_the_structures_mesh": [["B to 3 Rh; H to 2 Rh; C to 1 Rh (×3); O to 1 Rh", 0.0], ["B to 3 Rh; H to 1 Rh; C to 1 Rh (×3); O to 2 Rh", 0.05]], "structure_Å": "B1 0.00 0.00 0.40; H2 -1.37 0.70 0.46; O3 0.79 0.58 1.38; C4 2.27 0.51 1.38; C5 2.70 -0.68 2.20; H6 2.34 -1.62 1.74; H7 2.28 -0.60 3.21; H8 3.80 -0.72 2.27; C9 2.73 1.86 1.82; H10 1.94 2.48 2.27; C11 4.08 2.24 2.16; C12 4.34 3.44 3.03; H13 4.56 3.09 4.06; H14 3.48 4.12 3.06; H15 5.23 3.98 2.67; O16 5.12 1.42 2.00; Rh(s) -1.28 1.30 -1.31; Rh(s) 0.80 -0.43 -1.45; Rh(s) -0.58 -2.10 0.02; Rh(s) -2.69 -0.50 0.05; Rh(s) 3.14 0.40 -0.57; Rh(s) 3.50 2.92 0.08; Rh(s) 5.63 1.25 0.08"}, "doubts": ["Some of these results are doubtful; see the notes after them."], "notes_on_the_results": {"doubts": ["In DFT 2 of its 5 starts didn't stay whole, and the lowest of those became BOC(CH3)(CHC(CH3)(O))* + H*, so this minimum may be a high and short-lived one, whose energy is no guide to how strongly the face binds it."]}, "run_times": ["a search for a fragment's poses with the learned potential PET-MAD (88 atoms): 838 s on 16 vCPUs (AMD EPYC).", "relaxations with a learned potential, and not DFT (88 atoms): 44 s on one shared H100.", "rev-vdW-DF2 relaxation of a slab, 6 runs (72 to 88 atoms): 34 to 342 s each on 16 vCPUs (AMD EPYC, Intel Xeon).", "rev-vdW-DF2 single point on a slab, with a search for lower electronic states, 4 runs (72 to 88 atoms): 25 to 426 s each on 16 vCPUs (AMD EPYC).", "r²SCAN+rVV10 single point on a slab, with a search for lower electronic states, 2 runs (72 to 88 atoms): 122 to 600 s each on 16 vCPUs (AMD EPYC, Intel Xeon).", "optB88-vdW single point on a slab, with a search for lower electronic states, 2 runs (72 to 88 atoms): 38 to 60 s each on 16 vCPUs (AMD EPYC).", "RPBE single point on a slab, with a search for lower electronic states, 2 runs (72 to 88 atoms): 29 to 155 s each on 16 vCPUs (AMD EPYC, Intel Xeon).", "rev-vdW-DF2 force constants of an adsorbate by finite differences in the DFT code, 3 runs (88 atoms): 584 to 1,518 s each on 16 vCPUs (AMD EPYC, Intel Xeon)."]}